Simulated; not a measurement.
{"formula": "TaPt2Se3", "space_group": "P2_1/m", "property": "electric field gradients and quadrupole couplings", "method": {"name": "r²SCAN+rVV10", "program": "dft", "known_error": "In our tests on 74 crystals, 83 quadrupole couplings of various elements lay typically 10% from the measured ones, and within 25% four times in five, though small ones can be far off."}, "notes": ["The gradients are for atoms at rest. Vzz is the tensor's principal value of largest size. A coupling is the size of eQVzz/h, for the isotope's tabulated quadrupole moment Q (Stone, IAEA, INDC(NDS)-0833, 2021). A site's number counts its element's sites in the structure's order.", "Spin–orbit coupling is left out, which can move the gradients at and beside Pt and Ta. In our tests it moved some heavy elements' by next to nothing, and Bi's in Bi₂Se₃ by over half."], "caution": "Some of these results are doubtful; see the notes after them.", "values": {"sites": {"Pt1": {"Vzz_1e21_V_per_m2": null}, "Pt2": {"Vzz_1e21_V_per_m2": null}, "Ta": {"Vzz_1e21_V_per_m2": -19.2, "asymmetry": 0.24, "Vzz_axis": "at 22° to its shortest bond (to Se)", "isotope": "181Ta", "quadrupole_coupling_size_MHz": 1472, "highest_NQR_line_MHz": 314}, "Se1": {"Vzz_1e21_V_per_m2": -16.3, "asymmetry": 0.53}, "Se2": {"Vzz_1e21_V_per_m2": -14.9, "asymmetry": 0.63}, "Se3": {"Vzz_1e21_V_per_m2": 18.4, "asymmetry": 0.06}}}, "structure": {"cell": {"a": 7.317, "b": 3.587, "c": 10.659, "beta": 112.94}, "sites": [["Pt", "2e", 0.0655, 0.25, 0.4332], ["Pt", "2e", 0.4982, 0.25, 0.0924], ["Ta", "2e", 0.2674, 0.25, 0.7031], ["Se", "2e", 0.6416, 0.25, 0.8135], ["Se", "2e", 0.6714, 0.25, 0.4747], ["Se", "2e", 0.879, 0.25, 0.1752]], "relaxed_in": "r²SCAN+rVV10", "starting_structure": "a guess, made by putting other elements into a structure that a learned potential had relaxed, and scaling its cell"}, "ground_state": {"method": "r²SCAN+rVV10", "program": "dft", "energy_above_hull_meV_per_atom": 236, "magnetic_order": "none"}, "notes_on_the_results": {"notes": ["In 10²¹ V/m², Vzz comes out as +8.16 (asymmetry 0.24) at Pt1 and −7.86 (asymmetry 0.72) at Pt2. That isn't given as a value, since it's what is left of large parts that cancel, on which our codes have disagreed.", "By Löwdin's projections, Ta's d orbitals hold 3.90 electrons, and dxy + dx²−y² − (dxz + dyz)/2 − dz² is −0.16, with z along the axis of Vzz. These counts move charge from anions to cations, so they compare only between sites with like neighbours, and to about 0.03 electron. A positive imbalance makes Vzz more positive, but uneven p orbitals, which aren't counted, often outweigh it.", "At Se1, Se2 and Se3, a coarser mesh of k-points may change the gradient by up to a quarter, or by 0.04 × 10²¹ V/m² where it is small.", "The remaining notes are on the crystal's structure and ground state.", "The crystal's relaxation moved far from the starting structure."]}, "run_times": {"this_property": ["r²SCAN+rVV10 single point with electric field gradients, 2 runs (12 atoms): 12 s (336 k-points) and 23 s (720 k-points) on 16 vCPUs (Intel Xeon).", "r²SCAN+rVV10 single point (12 atoms, 336 k-points): 38 s on 16 vCPUs (Intel Xeon).", "Together these used 19 vCPU-minutes."]}}